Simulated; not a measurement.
{"formula": "BaLa4Au5", "space_group": "P4/mmm", "property": "Bader charges", "method": {"name": "r²SCAN, with Bader's analysis of the density", "program": "our DFT code", "known_error": "In our tests on over 100 crystals, our DFT code's and VASP's mean charges of an element differed by 0.01 e in the median, and by about 0.3 e at most, in perchlorates, where our DFT code's match a calculation with all the electrons."}, "notes": ["Sites are numbered by element in the order of the structure's list, and are given only where an element's atoms differ by 0.05 e or more.", "A Bader charge is not an oxidation state: in a salt it's usually smaller, and in an alloy it also counts how the atoms share the space.", "Our own script averages the atoms' charges, and gives any maximum of the density on a bond between two like atoms of a non-metal or metalloid to those atoms.", "Electrons between the atoms, as in an electride, count as an atom's unless the density has a maximum there.", "The values leave out spin–orbit coupling."], "structure": {"cell": {"a": 3.813, "c": 19.122}, "sites": [["Ba", "1a", 0, 0, 0], ["La", "2g", 0, 0, 0.2061], ["La", "2g", 0, 0, 0.4022], ["Au", "1d", 0.5, 0.5, 0.5], ["Au", "2h", 0.5, 0.5, 0.1193], ["Au", "2h", 0.5, 0.5, 0.3039]], "relaxed_in": "r²SCAN", "starting_structure": "a calculated one from the Alexandria database"}, "values": {"mean_charges_e": {"Ba": 1.19, "La": 1.51, "Au": -1.45}, "charges_of_unlike_sites_e": {"Au1": -1.5, "Au2": -1.39, "Au3": -1.48}, "mean_basin_volumes_Å3": {"Ba": 27.6, "La": 22.6, "Au": 32.0}}, "ground_state": {"method": "r²SCAN", "program": "our DFT code", "energy_above_hull_meV_per_atom": 56, "magnetic_order": "none"}, "run_times": {"this_property": ["Our DFT code, r²SCAN single point with Bader charges (10 atoms, 324 k-points): 33 s on 4 vCPUs (AMD EPYC)."]}}